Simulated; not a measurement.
{"formula": "In3SbSe2", "space_group": "I4/mmm", "property": "plasma frequency and Fermi velocity", "method": {"name": "r²SCAN+rVV10", "program": "The DFT code and BoltzTraP2 26.3.1", "known_error": "In our tests on 28 metals, its plasma frequencies missed the measured ones by 13% in the median and were mostly too high, most of all in the magnets Fe and FeSn, at 1.7 and 2.6 times the measured."}, "notes": ["BoltzTraP2 interpolated the bands from 157 irreducible k-points. The sums over the Fermi surface are at 300 K, without spin–orbit coupling. The plasma frequency is Drude's, unscreened. All electrons are taken to have one mean free path λ, which isn't calculated. Correlations that make electrons heavier are left out."], "structure": {"cell": {"a": 4.192, "c": 17.539}, "sites": [["In", "2a", 0, 0, 0], ["In", "4e", 0, 0, 0.3307], ["Sb", "2b", 0, 0, 0.5], ["Se", "4e", 0, 0, 0.1721]], "relaxed_in": "r²SCAN+rVV10", "starting_structure": "a calculated one from the Alexandria database"}, "values": {"plasma_frequency_eV": 5.51, "rms_fermi_velocity_1e5_m_per_s": 9.67, "resistivity_times_mean_free_path_1e-16_ohm_m2": 16.8, "lowest_plasma_frequency_eV": 4.5, "highest_plasma_frequency_eV": 5.95, "resistivity_times_mean_free_path_along_best_axis_1e-16_ohm_m2": 14.0, "resistivity_times_mean_free_path_along_worst_axis_1e-16_ohm_m2": 27.7}, "ground_state": {"method": "r²SCAN+rVV10", "program": "dft", "energy_above_hull_meV_per_atom": 64, "magnetic_order": "none"}, "notes_on_the_results": {"notes": ["The plasma frequency is 5.95 eV in the ab plane and 4.50 along c, with a root mean square of 5.51. On their own k-mesh, these sums have 0.32 states per eV and atom at the Fermi level.", "The resistivity times λ is 14.0 × 10⁻¹⁶ Ω m² in the ab plane and 27.7 along c, with a harmonic mean of 16.8."]}, "run_times": {"this_property": ["r²SCAN+rVV10 single point with band energies (6 atoms, 400 k-points, bands at 60 k-points): 13 s on 4 vCPUs (AMD EPYC).", "r²SCAN+rVV10 single point with band energies, 2 runs (6 atoms, 400 k-points): 9 s (bands at 157 k-points) and 11 s (bands at 320 k-points) on 16 vCPUs (AMD EPYC).", "BoltzTraP2, band interpolation and Boltzmann transport, 2 runs (6 atoms, 4 bands): 14 s (60 irreducible k-points) and 14 s (157 irreducible k-points) on 4 vCPUs (AMD EPYC).", "Together these used 8.1 vCPU-minutes."]}}